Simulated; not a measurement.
{"formula": "In3HfF7", "space_group": "Cm", "property": "piezoelectric response", "method": {"name": "r²SCAN, from the Berry phases and stresses of strained cells, the Born charges and the vibrations at Γ, at 0 K", "program": "dft", "known_error": "In our tests of r²SCAN on three crystals like wurtzite, d₃₃ was 2 to 20% from the measured one, and a soft crystal's coefficients, or those whose electrons' and atoms' parts largely cancel, can be much further off."}, "notes": ["The values leave out spin–orbit coupling.", "The remaining notes are on the crystal's structure and ground state.", "The gap of a halide in r²SCAN is typically 25 to 35% too narrow, by our tests."], "caution": "The crystal's structure or ground state is in some doubt; see the notes after the results.", "structure": {"cell": {"a": 8.403, "b": 8.125, "c": 7.126, "beta": 115.85}, "sites": [["In", "2a", 0, 0, 0], ["In", "4b", 0.0186, 0.2328, 0.5339], ["Hf", "2a", 0.5447, 0, 0.1023], ["F", "2a", 0.018, 0, 0.3307], ["F", "2a", 0.4137, 0, 0.2831], ["F", "2a", 0.6963, 0, 0.9519], ["F", "4b", 0.197, 0.3234, 0.3047], ["F", "4b", 0.3905, 0.1781, 0.9299]], "relaxed_in": "r²SCAN", "starting_structure": "a calculated one from the Alexandria database"}, "values": {"largest_longitudinal_e_C_per_m2": null, "largest_longitudinal_d_pC_per_N": null, "largest_shear_d_pC_per_N": null, "size_of_hydrostatic_d_pC_per_N": null, "largest_longitudinal_g_mV_m_per_N": null, "largest_thickness_coupling_k2_percent": null, "largest_shear_thickness_coupling_k2_percent": null, "largest_clamped_film_e31f_C_per_m2": null, "largest_harvesting_figure_GPa": null, "e_C_per_m2": null, "d_pC_per_N": null}, "ground_state": {"method": "r²SCAN", "program": "dft", "energy_above_hull_meV_per_atom": 56, "magnetic_order": "none"}, "notes_on_the_results": {"notes": ["No reliable coefficients were found. A vibration at Γ is imaginary, at 50i cm⁻¹, so in r²SCAN the crystal would distort, unless zero-point motion or heat holds it. The response to a strain is given only at a minimum. That vibration's kinetic energy is 96% F. Moving the atoms along the vibration at 50i cm⁻¹ would lower the space group to P1.", "The remaining notes are on the crystal's structure and ground state.", "The crystal's relaxation moved far from the starting structure."]}, "run_times": {"this_property": ["r²SCAN DFPT Γ-point phonons, permittivity and Born charges with their ground state (11 atoms, 45 k-points, further k-points of its own for the field's response): 32 s on 16 vCPUs (AMD EPYC)."]}}